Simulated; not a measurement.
{"formula": "KTaO3", "space_group": "Pm-3m", "property": "relaxed structure and ground state", "method": {"name": "LAK", "program": "VASP 6.6.1", "in_general": "The crystal is relaxed with density functional theory in VASP, a plane-wave PAW code, using LAK, a meta-GGA functional, with spin. DFT starts from a learned potential's guess (PET-MAD or PET-OMat) where that lies near the starting structure, and from the starting structure too where the guess goes far. A few collinear magnetic orders are tried wherever a moment survives, and the relaxation keeps the starting symmetry unless such an order lowers it. All this is at 0 K, for perfectly ordered crystals, without zero-point energy, spin–orbit coupling, a Hubbard U or long-range dispersion forces. VASP gives the energies, forces and stresses, and our own optimiser moves the atoms and the cell, with the stress corrected for the finite cutoff."}, "values": {"volume_Å3_per_atom": 12.86, "density_g_per_cm3": 6.92, "formation_energy_eV_per_atom": -3.011, "band_gap_eV": 2.83, "least_direct_gap_eV": 3.52, "magnetic_order": "none"}, "structure": {"cell": {"a": 4.006}, "sites": [["K", "1a", 0, 0, 0], ["Ta", "1b", 0.5, 0.5, 0.5], ["O", "3c", 0, 0.5, 0.5]], "relaxed_in": "LAK", "starting_structure": "a measured one from the Crystallography Open Database", "before_relaxation": {"space_group": "Pm-3m", "cell": {"a": 3.988}, "sites": [["K", "1a", 0, 0, 0], ["Ta", "1b", 0.5, 0.5, 0.5], ["O", "3c", 0, 0.5, 0.5]]}}, "measured": ["Measured at 298 K: a = 3.988 Å (Zhurova et al., Acta Crystallographica B, 2000; COD 2102087). The relaxed volume is 1.4% larger."], "notes_on_the_results": {"notes": ["Relaxed KTaO₃: space group Pm-3m, 5 atoms in the primitive cell, 12.86 Å³ per atom, 6.92 g/cm³", "Neighbours: K has 12 O at 2.83 Å [KO₁₂ cuboctahedron]. Ta has 6 O at 2.00 Å [TaO₆ octahedron]. O has 2 Ta at 2.00 Å (180° apart) and 4 K at 2.83 Å. The shortest K–Ta distance is 3.47 Å.", "Formation energy: −3.011 eV per atom, from bcc K (space group Im-3m), bcc Ta (space group Im-3m) and O₂ molecules.", "Magnetism: no moments survive from a start with parallel spins.", "Band gap (LAK): 2.83 eV, indirect, from R to Γ. The least direct gap is 3.52 eV, at Γ."]}, "run_times": {"this_calculation": ["VASP, LAK single point, 2 runs (5 atoms): 37 s (500 k-points) and 54 s (5×5×5 k-mesh, spin-polarised, light settings) on 4 vCPUs (Intel Xeon).", "The learned potential PET-OMat, finite-difference Hessian to precondition DFT's relaxation (5 atoms): 10 s on 4 vCPUs (AMD EPYC).", "VASP, LAK relaxation (5 atoms, 5×5×5 k-mesh, 3 steps): 66 s on 4 vCPUs (Intel Xeon).", "VASP, LAK single point with band energies (5 atoms, 128 k-points, bands at 49 k-points): 69 s on 4 vCPUs (Intel Xeon).", "Together these used 16 vCPU-minutes."]}}